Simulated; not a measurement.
{"formula": "Bi2NiO6", "space_group": "P4_2/mnm", "property": "vacancy", "of": {"defect": "Bi vacancy", "charge": 0}, "method": {"name": "r²SCAN+U (U = 2.4 eV on Ni) supercell, relaxed in a fixed cell", "program": "dft", "known_error": ""}, "notes": ["Only the neutral defect was calculated, though in a crystal with a gap a charged one may cost less.", "The values leave out spin–orbit coupling.", "The remaining notes are on the crystal's structure and ground state.", "In our tests on oxides of divalent Mn or Ni, the gap in r²SCAN with a U was mostly too narrow, by up to 1.8 eV.", "r²SCAN+U can choose the wrong magnetic order, or give one to a crystal that really has none."], "caution": "Some of these results are doubtful; see the notes after them.", "structure": {"cell": {"a": 4.83, "c": 9.727}, "sites": [["Bi", "4e", 0, 0, 0.3329], ["Ni", "2a", 0, 0, 0], ["O", "4f", 0.3012, 0.3012, 0], ["O", "8j", 0.309, 0.309, 0.3366]], "relaxed_in": "r²SCAN+U (U = 2.4 eV on Ni)", "starting_structure": "a calculated one from the Materials Project"}, "values": {"formation_energy_with_its_atom_put_in_its_element_eV": null, "element_as": null, "change_of_net_moment_muB": null}, "ground_state": {"method": "r²SCAN+U", "program": "dft", "energy_above_hull_meV_per_atom": 13, "magnetic_order": "antiferromagnetic"}, "notes_on_the_results": {"notes": ["Those differ slightly, which adds to the error of any difference between the runs, and can by itself fail a check.", "Its energy isn't settled. The electrons or holes that it frees crowd the bands of so small a supercell, which can make its energy far too high. In a supercell of 108 atoms that repeats every 10.8 Å, the calculation gave 5.60 eV for the vacancy, against rhombohedral Bi (space group R-3m). That is after 1.65 eV was taken off, by an estimate, for electrons or holes that crowd the bands. The cell's net moment changed by 1.99 μB. A lone vacancy's energy in this crystal may be very different, so nothing here counts as a value. A learned potential (PET-OMat) gave DFT its first guess. Four further starting structures for DFT had a new bond between two of the vacancy's anions, or one anion moved into the empty site. Those gave no clearly lower form.", "The remaining notes are on the crystal's structure and ground state.", "The ground state's band edges weren't searched for again with spin–orbit coupling, so its gap with that may be too wide."]}, "run_times": {"this_property": ["The learned potential PET-OMat, relaxations of a supercell with a vacancy (107 atoms, 1 defect position): 2.4 min on 16 vCPUs (AMD EPYC).", "r²SCAN+U relaxation in a fixed cell, 15 runs (12 k-points, spin-polarised): from 4.5 min (108 atoms, 5 steps) to 28 min (107 atoms, 25 steps) on 16 vCPUs (AMD EPYC), summing to 3.6 h.", "r²SCAN+U single point, 2 runs (36 atoms, spin-polarised): 74 s (36 k-points) and 5.5 min (108 k-points) on 4 vCPUs (Intel Xeon).", "r²SCAN+U relaxation in a fixed cell (107 atoms, 12 k-points, spin-polarised, 23 steps): 3.0 h on 16 vCPUs (AMD EPYC).", "r²SCAN+U single point (107 atoms, 36 k-points, spin-polarised): 7.1 min on 16 vCPUs (AMD EPYC).", "Together these used 110 vCPU-hours.", "Its runs, timed or not, include those on the perfect crystal, but not any shared ones behind its element's energy."]}}